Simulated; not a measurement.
{"formula": "NaAgHfTe3", "space_group": "P2_1/m", "property": "relaxed structure and formation energy", "method": {"name": "r²SCAN+rVV10", "program": "dft"}, "notes": ["A learned potential took the relaxation's first steps, and DFT finished it. No distortion of lower symmetry was looked for, except any that an order of spins or orbitals brings, so the crystal may be unstable against one.", "The values with spin–orbit coupling rest on a further run, with no atom moved. All the others leave it out.", "The hull is built from a list of measured and predicted phases of these elements, in the same method. Most of those were relaxed by a learned potential and then loosely by DFT, which in a few left the potential's cell as it was.", "In our tests the cohesive energies of 22 transition metals missed by 0.4 eV per atom on average, and a compound carries its elements' errors in proportion.", "A label such as Te1 counts that element's sites, in the structure's order.", "The formation energy is relative to bcc Na, fcc Ag, hcp Hf and trigonal Te.", "Its two gaps alone don't show whether spin–orbit coupling has inverted the bands.", "r²SCAN+rVV10 puts Cu's and Ag's filled d levels too high, so such a compound's gap is typically 0.6 to 1.1 eV too narrow, and can close.", "With spin–orbit coupling a gap in r²SCAN+rVV10 is usually too narrow, unless the bands are inverted, so it needn't be nearer the real one than the gap without."], "caution": "Some of these results are doubtful; see the notes after them.", "structure": {"cell": {"a": 8.22, "b": 4.128, "c": 10.222, "beta": 106.13}, "sites": [["Na", "2e", 0.2412, 0.25, 0.2899], ["Ag", "2e", 0.0777, 0.25, 0.5945], ["Hf", "2e", 0.6906, 0.25, 0.1744], ["Te", "2e", 0.0796, 0.25, 0.8631], ["Te", "2e", 0.572, 0.25, 0.8683], ["Te", "2e", 0.7116, 0.25, 0.4553]], "relaxed_in": "r²SCAN+rVV10", "before_relaxation": {"source": "a calculated one from the Alexandria database", "space_group": "P2_1/m", "cell": {"a": 8.355, "b": 4.155, "c": 10.374, "beta": 106.63}, "sites": [["Na", "2e", 0.2386, 0.25, 0.2874], ["Ag", "2e", 0.0784, 0.25, 0.5982], ["Hf", "2e", 0.691, 0.25, 0.1752], ["Te", "2e", 0.0838, 0.25, 0.8657], ["Te", "2e", 0.5696, 0.25, 0.8702], ["Te", "2e", 0.7137, 0.25, 0.4537]]}}, "values": {"formation_energy_eV_per_atom": -0.817, "energy_above_hull_meV_per_atom": 0, "cohesive_energy_eV_per_atom": 3.9, "band_gap_eV": 0.3, "gap_is_direct": false, "least_direct_gap_eV": 0.34, "density_g_per_cm3": 6.9, "volume_Å3_per_atom": 27.76, "magnetic_order": "none", "formation_energy_with_spin_orbit_eV_per_atom": -0.81, "band_gap_with_spin_orbit_eV": 0.19, "least_direct_gap_with_spin_orbit_eV": 0.24, "dimensions_of_bonding": 3, "is_polar": false, "nearest_neighbours_Å": {"Ag–Te": 2.74, "Hf–Te": 2.83, "Na–Te": 3.26}, "neighbours": {"Na": "7 Te (4 at 3.26, 2 at 3.37 and 1 at 3.76 Å) and 3 Ag (1 at 3.72 and 2 at 3.77 Å) [1 more Te at 4.19 Å]", "Ag": "4 Te (1 at 2.74, 2 at 2.83 and 1 at 2.95 Å), 2 Ag at 2.87 Å and 2 Hf at 3.31 Å [AgTe₄ tetrahedron, angles 94 to 120°]", "Hf": "6 Te at 2.83 to 3.01 Å and 2 Ag at 3.31 Å [HfTe₆ octahedron, angles 80 to 106°]", "Te1": "1 Ag at 2.74 Å, 2 Hf at 2.89 Å and 2 Na at 3.37 Å", "Te2": "3 Hf (2 at 2.93 and 1 at 3.01 Å) and 2 Na at 3.26 Å", "Te3": "1 Hf at 2.83 Å, 3 Ag (2 at 2.83 and 1 at 2.95 Å) and 3 Na (2 at 3.26 and 1 at 3.76 Å)"}, "lowest_mixture_of_other_formulas": [{"formula": "Na2HfTe3", "space_group": "C2/m", "share_of_atoms": 0.5, "formation_energy_eV_per_atom": -1.092, "structure_is_from": "Alexandria"}, {"formula": "Ag2Te", "space_group": "P2_1/c", "share_of_atoms": 0.25, "formation_energy_eV_per_atom": -0.081, "structure_is_from": "the Materials Project"}, {"formula": "HfTe2", "space_group": "P-3m1", "share_of_atoms": 0.25, "formation_energy_eV_per_atom": -0.981, "structure_is_from": "the Materials Project"}], "energy_above_that_mixture_meV_per_atom": -6}, "notes_on_the_results": {"notes": ["With a gap as narrow as this crystal's, r²SCAN+rVV10 can put the wrong valley lowest, as it does in Ge.", "Through its 7 Te, Na shares faces with 2 Na and 1 Hf, edges with 2 Na, 3 Ag and 1 Hf, and corners with 5 Ag and 8 Hf. Through its 4 Te, Ag shares edges with 3 Na, 2 Ag and 2 Hf, and corners with 5 Na, 2 Ag (Ag–Te–Ag 94°) and 1 Hf. Through its 6 Te, Hf shares a face with 1 Na, edges with 1 Na, 2 Ag and 4 Hf, and corners with 8 Na and 1 Ag.", "Another structure of this formula, one from OQMD in space group Pnma, lies 2 meV per atom below the crystal, which counts as a tie, and has nearly the same volume.", "No moments survive from a start with parallel spins.", "The band gap is indirect, from Γ to the zone-boundary point k = (0, 0, 0.5). The least direct gap lies at Γ. Here k is in the reciprocal axes of the conventional cell."], "on_the_method": {"known_error": "On compounds with a large volume per atom in our tests, it missed measured formation enthalpies by 0.06 eV per atom and volumes by 1.7% on average. Its competing phases and elements may have used any of our builds. Put on one zero, their energies agreed within 0.13 meV per atom in nine of ten, but about one magnetic run in fifty ended in another state."}}, "run_times": {"relaxation_and_ground_state": ["The learned potential PET-MAD, first guess at the structure, which DFT may not use (12 atoms): 12 s on 4 vCPUs (AMD EPYC).", "r²SCAN+rVV10 single point, 4 runs (12 atoms): from 11 s (36 k-points) to 32 s (30 k-points, spin-polarised) on 4 vCPUs (Intel Xeon), summing to 74 s.", "r²SCAN+rVV10 single point, 2 runs (12 atoms): 11 s (144 k-points) and 15 s (120 k-points) on 16 vCPUs (Intel Xeon).", "r²SCAN+rVV10 relaxation (12 atoms, 60 k-points, 7 steps): 16 s on 16 vCPUs (Intel Xeon).", "r²SCAN+rVV10 single point with band energies, 2 runs (12 atoms, 72 k-points): 10 s (bands at 21 k-points) and 29 s (bands at 137 k-points) on 16 vCPUs (Intel Xeon).", "r²SCAN+rVV10+SOC single point with band energies, 2 runs (12 atoms, 36 k-points): 17 s (bands at 13 k-points) and 23 s (with a search for the band edges over many further k-points) on 16 vCPUs (Intel Xeon).", "Together these used 38 vCPU-minutes."]}}